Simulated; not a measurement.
{"material": "amorphous SiO₂/largely crystalline HfO₂ with an oxide layer of 75% Ge and 25% Ti", "family": "dipole layers between amorphous silica and largely crystalline hafnia", "design": {"dopant": "Ge", "codopant": "Ti", "share": 25}, "added_cations_1e14_per_cm2": {"Ge": 5.44, "Ti": 1.81}, "method": "Learned potentials made this structure. NEP89 quenched the two films, and PET-MAD relaxed them, and then, with every mass set to 25 u, melted the middle of the stack at 5000 K, held it at 3200 K for 4.5 ps, cooled it to 1400 K in 9 ps and then to 100 K, and relaxed it. r²SCAN at 500 eV (PAW, Γ point, dipole correction) then relaxed it for up to 12 steps, towards 0.12 eV/Å. Atoms tagged 0 stayed where the potentials put them, and those tagged 2 moved as one body. The undoped stacks' and crystalline oxides' values were calculated beforehand in the DFT code, with the same PAW files. A threshold shift is the vacuum step of a blank, which is the same stack with a layer of HfO₂, less this stack's.", "check_against_measurements": "This method missed its check: for six elements, differences between mean shifts were 0.32 V off, where 0.25 was allowed and predicting no change gives 0.44. That supports a large change's direction, and not its size. The other quantities are unchecked. No measured shift was compared for Ge. Measured with Ti alone, in other stacks: about +0.25 V for 1 nm of its oxide (Maeng et al., Applied Physics Letters 96, 082905, 2010).", "limits": "There is no silicon channel, gate metal or fixed charge, and the layer was put at the interface by hand. The potentials have no explicit long-range electrostatics. PET-MAD's energies favour large dipoles more than r²SCAN's do, so it probably exaggerates differences between layers. The slab's free faces can set its gap. The melt's height is fixed by an assumed volume for each oxide, which the added thickness mostly repeats.", "note": "This is one small glass. Its step scatters from glass to glass by 0.6 to 1.2 V, depending on the layer, so only the mean of many is a prediction. A state's shares are as the DFT code divides it among the atoms, and another division would give other shares.", "zero_of_the_shifts": "The blank only adds HfO₂ to HfO₂, which should shift nothing, yet its vacuum step lies 0.26 ± 0.05 V from that of the stack with no layer, for an unknown cause. So the zero of these shifts is unsure by about that much, and those from the blank were mostly more negative than the measured ones. This layer's mean shift is negative from the blank and positive from the stack with no layer, so the calculation doesn't show which way it moves a threshold.", "threshold_shift_of_all_cells_V": {"mean": -0.03, "standard_error": 0.064, "cells": 124, "mean_from_the_stack_with_no_layer": 0.237}, "r2SCAN": {"vacuum_step_hafnia_less_silica_eV": -0.894, "slab_gap_eV": 2.226, "highest_filled_state_shares": {"O": 0.96, "Si": 0.0, "Hf": 0.04, "Ge": 0.0, "Ti": 0.0}, "lowest_empty_state_shares": {"O": 0.18, "Si": 0.01, "Hf": 0.02, "Ge": 0.0, "Ti": 0.8}, "threshold_shift_V": -0.665, "largest_force_left_eV_per_angstrom": 0.163, "dopants": {"Ge": {"effective_coordination_number": 4.0, "oxygen_bond_angstrom": 1.763, "share_of_its_oxygens_on_Si": 0.39, "share_of_its_oxygens_on_Hf": 0.57}, "Ti": {"effective_coordination_number": 4.5, "oxygen_bond_angstrom": 1.907, "share_of_its_oxygens_on_Si": 0.33, "share_of_its_oxygens_on_Hf": 0.78}}, "Si_O_Si_bridges": 39, "oxygens_on_one_Si": 18, "O_O_bonds": 0}, "structure_from_the_learned_potentials": {"cell_angstrom": [10.5, 10.5, 29.0], "elements": "O O Si O O O O Si Si O O Si O O O Si O O Si Si Si O O Si O O O Si O O Si Si O O O O O Si Si O O O Si Si O O Si O O Si O O O O O O O O O Si O Si Si O O O O Si Si O O Si O Hf O Hf O Hf Hf O O Hf Hf O O O O Hf O O O O O O O Hf O Hf O Hf O Hf O O Hf O O Hf O O O Hf O Hf O O O O O Hf O O O Hf O O O O Hf Hf O Hf Hf Hf O O O Hf O O O O O Hf O O O O O Ge O O O Ti O O Ge Ge Ge O O Ti O O O Ge O Ge", "tags": "011101000101001110010010000011001100010010101110111010100001101011110111112211121121222211222112111112122111222222221111121112121221121222211222111111111111111111111111", "positions_angstrom": [[2.293, 9.936, 7.134], [6.986, 0.186, 10.424], [6.073, 3.161, 19.276], [3.06, 5.017, 11.065], [10.026, 10.475, 7.339], [7.188, 9.246, 12.507], [7.614, 9.796, 6.03], [3.198, 8.731, 6.54], [0.568, 2.601, 8.607], [4.921, 1.579, 11.942], [9.346, 1.275, 5.242], [3.748, 1.526, 10.81], [1.461, 1.271, 8.615], [9.196, 4.045, 5.374], [5.829, 4.004, 12.84], [6.598, 6.52, 9.707], [5.072, 9.831, 14.073], [6.15, 9.936, 8.186], [1.002, 10.329, 8.034], [9.505, 5.92, 10.832], [3.392, 6.002, 7.416], [3.493, 7.612, 7.692], [8.086, 5.988, 10.1], [0.441, 7.893, 5.739], [5.853, 1.203, 6.224], [0.282, 7.858, 7.381], [1.754, 5.787, 7.482], [6.083, 5.442, 6.681], [6.673, 8.119, 10.049], [4.31, 0.326, 9.853], [0.398, 6.431, 8.191], [9.341, 2.633, 6.163], [5.55, 5.954, 10.775], [3.863, 2.839, 9.927], [2.081, 8.043, 5.467], [0.166, 2.857, 7.065], [4.703, 9.292, 6.058], [3.02, 4.171, 9.684], [6.062, 10.117, 6.569], [10.09, 9.16, 5.158], [4.604, 2.416, 18.862], [6.029, 2.026, 8.685], [0.167, 9.166, 10.761], [9.2, 10.286, 5.934], [9.074, 8.89, 10.639], [1.489, 3.791, 9.233], [1.013, 1.163, 12.407], [9.614, 5.577, 7.596], [10.309, 2.234, 12.316], [4.029, 3.331, 15.07], [9.809, 2.376, 9.633], [6.267, 6.156, 8.124], [9.822, 4.421, 11.235], [4.55, 5.86, 6.215], [2.258, 1.574, 11.437], [10.116, 6.56, 5.228], [7.469, 5.895, 5.908], [5.995, 3.833, 6.685], [8.076, 2.392, 7.143], [5.841, 0.527, 9.312], [5.475, 3.373, 15.77], [9.087, 5.544, 6.019], [9.398, 2.879, 11.128], [3.85, 4.76, 8.386], [0.294, 10.331, 11.85], [0.138, 6.459, 9.769], [3.956, 1.793, 14.573], [7.495, 9.213, 10.893], [6.465, 2.39, 7.167], [7.81, 2.668, 11.352], [9.534, 6.695, 12.296], [6.621, 10.196, 13.707], [10.286, 7.004, 18.949], [8.194, 0.412, 19.742], [4.63, 0.5, 21.832], [8.122, 1.762, 23.411], [2.903, 10.324, 20.153], [1.296, 6.03, 19.794], [4.492, 5.486, 12.389], [6.368, 2.913, 23.84], [4.378, 5.149, 18.312], [6.267, 8.539, 18.183], [9.868, 4.347, 22.309], [7.465, 9.634, 15.028], [4.629, 5.75, 21.827], [9.875, 0.471, 23.786], [1.118, 0.505, 21.828], [4.624, 7.009, 23.408], [2.694, 4.396, 20.204], [0.934, 7.075, 16.473], [9.877, 8.162, 23.838], [8.125, 8.478, 22.025], [4.627, 8.476, 22.02], [9.574, 1.63, 18.988], [0.861, 5.43, 14.386], [4.623, 1.762, 23.411], [5.963, 4.457, 20.217], [4.757, 0.466, 19.678], [9.316, 4.462, 17.106], [1.193, 9.04, 16.158], [1.561, 0.936, 13.92], [1.119, 1.762, 23.41], [2.877, 3.678, 16.252], [1.119, 3.229, 22.019], [1.121, 7.013, 23.405], [5.804, 7.187, 19.468], [9.992, 9.943, 15.921], [9.627, 6.46, 17.223], [6.378, 0.472, 23.783], [4.622, 3.224, 22.016], [2.871, 5.72, 23.771], [9.875, 9.599, 22.312], [8.118, 5.755, 21.828], [2.87, 4.343, 22.306], [8.119, 3.228, 22.021], [1.113, 5.753, 21.825], [1.355, 9.767, 17.939], [3.032, 6.967, 19.87], [6.446, 9.734, 20.093], [7.375, 3.534, 16.196], [4.842, 9.9, 18.065], [2.872, 8.16, 23.837], [3.309, 6.741, 15.687], [10.325, 3.404, 18.514], [10.198, 4.435, 20.098], [6.372, 5.72, 23.784], [2.974, 9.473, 15.248], [6.372, 8.162, 23.842], [3.062, 3.686, 18.351], [6.378, 9.595, 22.314], [8.13, 0.504, 21.83], [1.062, 0.368, 19.518], [7.23, 7.152, 15.231], [6.37, 4.347, 22.311], [3.547, 4.548, 14.107], [9.87, 2.914, 23.838], [2.872, 0.47, 23.779], [8.124, 7.01, 23.412], [2.871, 2.911, 23.836], [6.621, 1.784, 19.962], [9.874, 9.857, 20.183], [1.124, 8.479, 22.014], [9.868, 5.721, 23.781], [2.875, 9.595, 22.312], [9.263, 7.207, 15.047], [7.852, 7.401, 17.228], [0.962, 8.226, 13.941], [0.821, 9.44, 9.347], [5.696, 6.978, 13.895], [3.287, 0.286, 14.049], [7.476, 5.267, 15.293], [7.782, 10.124, 17.822], [1.361, 4.906, 17.892], [2.102, 5.476, 15.751], [1.556, 2.22, 18.698], [3.07, 9.873, 12.505], [10.401, 6.783, 13.806], [6.392, 2.459, 12.356], [2.204, 8.377, 12.638], [5.581, 7.972, 16.25], [7.067, 3.508, 18.095], [4.42, 7.958, 14.811], [6.939, 1.275, 13.564], [3.428, 7.233, 13.052], [1.189, 8.001, 11.315], [8.432, 0.082, 16.218], [8.331, 1.78, 16.005], [4.578, 6.023, 19.86]]}, "structure_after_r2SCAN": {"cell_angstrom": [10.5, 10.5, 29.0], "elements": "O O Si O O O O Si Si O O Si O O O Si O O Si Si Si O O Si O O O Si O O Si Si O O O O O Si Si O O O Si Si O O Si O O Si O O O O O O O O O Si O Si Si O O O O Si Si O O Si O Hf O Hf O Hf Hf O O Hf Hf O O O O Hf O O O O O O O Hf O Hf O Hf O Hf O O Hf O O Hf O O O Hf O Hf O O O O O Hf O O O Hf O O O O Hf Hf O Hf Hf Hf O O O Hf O O O O O Hf O O O O O Ge O O O Ti O O Ge Ge Ge O O Ti O O O Ge O Ge", "tags": "011101000101001110010010000011001100010010101110111010100001101011110111112211121121222211222112111112122111222222221111121112121221121222211222111111111111111111111111", "positions_angstrom": [[2.293, 9.936, 7.134], [7.058, 0.158, 10.394], [6.112, 2.537, 19.31], [3.158, 4.897, 11.093], [10.026, 10.475, 7.339], [7.36, 9.174, 12.455], [7.614, 9.796, 6.03], [3.198, 8.731, 6.54], [0.568, 2.601, 8.607], [5.004, 1.544, 11.898], [9.346, 1.275, 5.242], [3.789, 1.47, 10.828], [1.461, 1.271, 8.615], [9.196, 4.045, 5.374], [5.92, 3.876, 12.852], [6.654, 6.508, 9.685], [5.337, 9.506, 14.147], [6.15, 9.936, 8.186], [1.002, 10.329, 8.034], [9.543, 5.902, 10.805], [3.392, 6.002, 7.416], [3.493, 7.612, 7.692], [8.144, 5.981, 10.047], [0.441, 7.893, 5.739], [5.853, 1.203, 6.224], [0.282, 7.858, 7.381], [1.754, 5.787, 7.482], [6.083, 5.442, 6.681], [6.718, 8.098, 10.033], [4.356, 0.266, 9.88], [0.398, 6.431, 8.191], [9.341, 2.633, 6.163], [5.642, 5.89, 10.757], [3.81, 2.734, 9.867], [2.081, 8.043, 5.467], [0.166, 2.857, 7.065], [4.703, 9.292, 6.058], [3.038, 4.115, 9.677], [6.062, 10.117, 6.569], [10.09, 9.16, 5.158], [4.637, 1.818, 18.909], [6.029, 2.026, 8.685], [0.246, 9.124, 10.755], [9.2, 10.286, 5.934], [9.157, 8.842, 10.55], [1.488, 3.787, 9.243], [0.996, 1.131, 12.397], [9.614, 5.577, 7.596], [10.345, 2.232, 12.264], [4.149, 3.134, 15.113], [9.793, 2.367, 9.602], [6.267, 6.156, 8.124], [9.814, 4.398, 11.216], [4.55, 5.86, 6.215], [2.327, 1.475, 11.524], [10.116, 6.56, 5.228], [7.469, 5.895, 5.908], [5.995, 3.833, 6.685], [8.076, 2.392, 7.143], [5.876, 0.518, 9.324], [5.584, 2.96, 15.774], [9.087, 5.544, 6.019], [9.408, 2.856, 11.102], [3.85, 4.76, 8.386], [0.303, 10.29, 11.848], [0.196, 6.445, 9.771], [3.907, 1.684, 14.43], [7.587, 9.184, 10.846], [6.465, 2.39, 7.167], [7.85, 2.58, 11.385], [9.611, 6.679, 12.254], [6.845, 9.978, 13.767], [10.366, 6.407, 19.006], [8.3, -0.199, 19.812], [4.729, -0.139, 21.894], [8.221, 1.123, 23.473], [3.006, 9.722, 20.234], [1.366, 5.405, 19.88], [4.648, 5.379, 12.36], [6.467, 2.274, 23.902], [4.442, 4.564, 18.341], [6.39, 7.978, 18.23], [9.967, 3.709, 22.371], [7.747, 9.331, 14.995], [4.728, 5.111, 21.889], [9.974, -0.167, 23.847], [1.218, -0.133, 21.89], [4.723, 6.371, 23.47], [2.823, 3.764, 20.262], [1.019, 6.4, 16.465], [9.976, 7.524, 23.9], [8.224, 7.839, 22.087], [4.726, 7.838, 22.082], [9.685, 1.013, 19.097], [1.14, 5.253, 14.058], [4.722, 1.123, 23.473], [6.041, 3.838, 20.254], [4.846, -0.133, 19.735], [9.336, 3.895, 17.19], [1.508, 8.422, 16.306], [1.364, 0.952, 13.973], [1.218, 1.124, 23.472], [2.96, 3.501, 16.229], [1.218, 2.591, 22.081], [1.22, 6.374, 23.467], [5.876, 6.577, 19.448], [10.263, 9.332, 16.112], [9.732, 5.873, 17.29], [6.478, -0.167, 23.845], [4.721, 2.585, 22.078], [2.97, 5.081, 23.832], [9.974, 8.961, 22.374], [8.217, 5.117, 21.89], [2.969, 3.704, 22.368], [8.218, 2.59, 22.083], [1.212, 5.114, 21.887], [1.544, 9.068, 18.103], [3.113, 6.328, 19.951], [6.555, 9.113, 20.133], [7.529, 2.976, 16.231], [4.943, 9.314, 18.123], [2.971, 7.521, 23.898], [3.217, 6.869, 15.596], [10.382, 2.806, 18.591], [10.238, 3.786, 20.205], [6.472, 5.082, 23.846], [3.026, 9.478, 15.406], [6.471, 7.523, 23.904], [3.088, 3.135, 18.371], [6.477, 8.957, 22.376], [8.229, -0.134, 21.892], [1.163, -0.232, 19.605], [7.356, 6.601, 15.251], [6.47, 3.708, 22.373], [3.774, 4.482, 14.223], [9.969, 2.275, 23.9], [2.971, -0.168, 23.841], [8.223, 6.371, 23.474], [2.97, 2.273, 23.898], [6.691, 1.174, 20.003], [9.973, 9.236, 20.247], [1.223, 7.841, 22.076], [9.968, 5.083, 23.842], [2.974, 8.957, 22.373], [9.367, 6.704, 15.013], [7.959, 6.824, 17.238], [1.079, 8.007, 13.989], [0.902, 9.425, 9.346], [5.853, 6.698, 13.852], [2.975, 0.258, 14.217], [7.57, 4.725, 15.301], [7.937, 9.551, 17.854], [1.348, 4.249, 18.137], [2.34, 5.303, 15.455], [1.639, 1.593, 18.697], [3.074, 9.813, 12.72], [10.522, 6.575, 13.74], [6.473, 2.307, 12.422], [2.306, 8.249, 12.686], [5.746, 7.571, 16.22], [7.07, 2.848, 18.084], [4.684, 7.848, 14.737], [7.015, 1.107, 13.637], [3.607, 7.152, 12.975], [1.303, 7.995, 11.321], [8.711, -0.444, 16.311], [8.61, 1.273, 16.13], [4.672, 5.4, 19.906]]}, "run_times": ["melt and quench of 2 cells with the learned potential PET-MAD, 64 runs (168 atoms): 2,478 to 6,967 s each on 4 vCPUs (AMD EPYC, Intel Xeon).", "r²SCAN relaxation, 127 runs (168 atoms): 91 to 1,007 s each on 16 vCPUs (AMD EPYC, Intel Xeon).", "HSE06 single point, 4 runs (168 atoms): 656 to 1,028 s each on 16 vCPUs (AMD EPYC, Intel Xeon)."]}